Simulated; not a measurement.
{"formula": "ScMg", "space_group": "Pm-3m", "property": "Bader charges", "method": {"name": "r²SCAN, with Bader's analysis of the density", "program": "our DFT code", "known_error": "In our tests on over 100 crystals, our DFT code's and VASP's mean charges of an element differed by 0.01 e in the median, and by about 0.3 e at most, in perchlorates, where our DFT code's match a calculation with all the electrons."}, "notes": ["A Bader charge is not an oxidation state: in a salt it's usually smaller, and in an alloy it also counts how the atoms share the space.", "Our own script averages the atoms' charges, and gives any maximum of the density on a bond between two like atoms of a non-metal or metalloid to those atoms.", "Electrons between the atoms, as in an electride, count as an atom's unless the density has a maximum there."], "caution": "The crystal's structure or ground state is in some doubt; see the notes after the results.", "structure": {"cell": {"a": 3.598}, "sites": [["Sc", "1a", 0, 0, 0], ["Mg", "1b", 0.5, 0.5, 0.5]], "relaxed_in": "r²SCAN", "starting_structure": "a calculated one from the Open Quantum Materials Database"}, "values": {"mean_charges_e": {"Sc": 0.91, "Mg": -0.91}, "mean_basin_volumes_Å3": {"Sc": 18.4, "Mg": 28.2}}, "ground_state": {"method": "r²SCAN", "program": "our DFT code", "energy_above_hull_meV_per_atom": 0, "magnetic_order": "antiferromagnetic", "kind_of_order_is_decided_in_this_method": false}, "notes_on_the_results": {"notes": ["The remaining notes are on the crystal's structure and ground state.", "The crystal's relaxation began in space group Pmma with 4 atoms in the primitive cell, and ended within 0.03 Å of the higher symmetry of space group Pm-3m.", "The magnetic order is undecided, since the lowest states are too close to rank with confidence. DFT often gives a metal weak moments that the real one lacks, so this one's may not be real.", "In its magnetic order, a distortion strains the crystal by up to 0.7%, which is averaged out in the structure that is given."]}, "run_times": {"this_property": ["Our DFT code, r²SCAN single point with Bader charges (8 atoms, 1,200 k-points, spin-polarised): 52 s on 16 vCPUs (Intel Xeon)."]}}